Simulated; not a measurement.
{"material": "amorphous SiO₂/largely crystalline HfO₂ with an oxide layer of 75% Y and 25% Ge", "family": "dipole layers between amorphous silica and largely crystalline hafnia", "design": {"dopant": "Y", "codopant": "Ge", "share": 25}, "added_cations_1e14_per_cm2": {"Ge": 1.81, "Y": 5.44}, "method": "Learned potentials made this structure. NEP89 quenched the two films, and PET-MAD relaxed them, and then, with every mass set to 25 u, melted the middle of the stack at 5000 K, held it at 3200 K for 4.5 ps, cooled it to 1400 K in 9 ps and then to 100 K, and relaxed it. r²SCAN at 500 eV (PAW, Γ point, dipole correction) then relaxed it for up to 12 steps, towards 0.12 eV/Å. Atoms tagged 0 stayed where the potentials put them, and those tagged 2 moved as one body. The undoped stacks' and crystalline oxides' values were calculated beforehand in the DFT code, with the same PAW files. A threshold shift is the vacuum step of a blank, which is the same stack with a layer of HfO₂, less this stack's.", "check_against_measurements": "This method missed its check: for six elements, differences between mean shifts were 0.32 V off, where 0.25 was allowed and predicting no change gives 0.44. That supports a large change's direction, and not its size. The other quantities are unchecked. No measured shift was compared for Ge. Measured with Y alone, in other stacks: −0.14 V for 0.1 nm of its oxide, and −0.22 V for 0.7 nm (Zheng et al., IEEE Transactions on Electron Devices, 2022).", "limits": "There is no silicon channel, gate metal or fixed charge, and the layer was put at the interface by hand. The potentials have no explicit long-range electrostatics. PET-MAD's energies favour large dipoles more than r²SCAN's do, so it probably exaggerates differences between layers. The slab's free faces can set its gap. The melt's height is fixed by an assumed volume for each oxide, which the added thickness mostly repeats.", "note": "This is one small glass. Its step scatters from glass to glass by 0.6 to 1.2 V, depending on the layer, so only the mean of many is a prediction. A state's shares are as the DFT code divides it among the atoms, and another division would give other shares.", "zero_of_the_shifts": "The blank only adds HfO₂ to HfO₂, which should shift nothing, yet its vacuum step lies 0.26 ± 0.05 V from that of the stack with no layer, for an unknown cause. So the zero of these shifts is unsure by about that much, and those from the blank were mostly more negative than the measured ones.", "threshold_shift_of_all_cells_V": {"mean": -0.322, "standard_error": 0.075, "cells": 128, "mean_from_the_stack_with_no_layer": -0.057}, "r2SCAN": {"vacuum_step_hafnia_less_silica_eV": -1.535, "slab_gap_eV": 3.957, "highest_filled_state_shares": {"O": 0.94, "Si": 0.05, "Hf": 0.0, "Y": 0.01, "Ge": 0.0}, "lowest_empty_state_shares": {"O": 0.49, "Si": 0.0, "Hf": 0.39, "Y": 0.03, "Ge": 0.08}, "threshold_shift_V": 0.034, "largest_force_left_eV_per_angstrom": 0.115, "dopants": {"Ge": {"effective_coordination_number": 4.39, "oxygen_bond_angstrom": 1.807, "share_of_its_oxygens_on_Si": 0.0, "share_of_its_oxygens_on_Hf": 0.62}, "Y": {"effective_coordination_number": 4.89, "oxygen_bond_angstrom": 2.257, "share_of_its_oxygens_on_Si": 0.62, "share_of_its_oxygens_on_Hf": 0.38}}, "Si_O_Si_bridges": 42, "oxygens_on_one_Si": 12, "O_O_bonds": 0}, "structure_from_the_learned_potentials": {"cell_angstrom": [10.5, 10.5, 29.0], "elements": "O Si O O O O Si O O O Si O O O Si O O Si O Si O Si O O O Si O Si Si O Si Si O O O O Si O O O O O Si O O O O O Si Si Si Si O O O O O O O O Si O O Si Si Si O O Si O Si O O Hf O Hf Hf Hf Hf O Hf O Hf Hf O O Hf O Hf O Hf O Hf O O Hf O O O Hf O Hf O O O O O O O O O O Hf O O O O O O O O O O O Hf Hf Hf O Hf O O Hf O O O O Hf O Hf O Hf O O O O O O O Y O O Ge O O Ge O O Y Y Y Y O O O Y", "tags": "010100001001101001000101011101000010001111011110110101011011111010010011112211221221121212112222111112212221122121222111122212211112121112222121111111111111111111111", "positions_angstrom": [[2.121, 7.28, 5.087], [5.816, 9.317, 9.568], [10.264, 1.556, 7.822], [9.225, 5.65, 14.078], [2.691, 8.242, 7.576], [8.355, 8.876, 6.641], [4.831, 10.38, 5.971], [0.05, 10.174, 5.861], [8.599, 2.279, 14.315], [6.27, 8.581, 8.209], [0.687, 0.964, 6.598], [2.728, 8.03, 11.884], [1.153, 2.311, 9.865], [10.127, 7.461, 5.458], [1.672, 6.822, 11.336], [0.096, 8.623, 7.874], [5.405, 4.219, 6.237], [5.684, 4.766, 9.877], [1.073, 3.748, 7.427], [0.381, 2.865, 8.581], [3.674, 9.359, 5.392], [8.639, 4.668, 10.029], [3.021, 3.514, 5.564], [8.062, 6.999, 12.241], [0.8, 4.905, 5.103], [9.356, 6.055, 12.505], [2.891, 1.959, 14.887], [6.18, 1.231, 15.808], [0.868, 6.426, 5.671], [7.169, 3.984, 9.84], [1.425, 3.586, 5.851], [3.498, 0.993, 8.193], [4.831, 1.484, 5.496], [4.603, 10.494, 7.563], [7.576, 1.15, 11.907], [6.742, 6.724, 6.48], [9.913, 8.779, 6.412], [4.023, 2.496, 7.795], [3.465, 1.176, 9.802], [6.361, 0.722, 14.246], [1.854, 10.306, 10.959], [6.549, 5.251, 14.412], [6.857, 8.356, 6.723], [4.722, 3.676, 10.458], [6.336, 2.97, 13.072], [9.714, 3.894, 9.126], [7.596, 7.44, 15.381], [1.055, 6.288, 7.289], [5.752, 3.827, 14.321], [7.919, 5.914, 15.079], [1.317, 7.613, 8.179], [7.246, 7.009, 10.84], [0.813, 2.128, 5.448], [4.174, 10.34, 12.191], [2.126, 0.716, 7.341], [4.223, 8.982, 9.954], [2.398, 2.213, 12.15], [6.137, 9.443, 5.727], [9.223, 4.712, 11.569], [1.441, 7.18, 9.752], [3.268, 9.456, 11.186], [0.234, 6.819, 12.112], [5.896, 6.036, 10.986], [5.452, 5.758, 6.85], [7.448, 1.706, 13.365], [3.242, 7.932, 6.059], [4.287, 6.706, 6.243], [6.124, 0.358, 9.636], [4.372, 2.923, 6.252], [5.309, 5.519, 8.457], [2.137, 1.435, 10.796], [6.73, 8.498, 10.661], [4.23, 1.986, 20.023], [7.97, 5.77, 18.497], [2.585, 3.383, 21.892], [4.335, 4.797, 22.378], [4.522, 5.788, 18.399], [9.569, 3.141, 19.78], [4.335, 10.044, 22.391], [6.089, 5.909, 22.098], [6.15, 8.347, 19.805], [9.584, 3.379, 21.896], [0.835, 4.795, 22.378], [2.522, 8.52, 19.718], [8.226, 5.047, 16.414], [2.585, 0.657, 22.095], [9.572, 8.433, 19.8], [4.334, 8.67, 23.863], [2.67, 7.568, 15.804], [7.831, 3.422, 23.851], [4.368, 0.601, 18.531], [9.058, 2.148, 18.097], [9.586, 2.128, 23.48], [2.584, 8.631, 21.908], [4.332, 3.425, 23.849], [0.836, 10.043, 22.391], [0.886, 1.955, 19.553], [4.262, 7.292, 19.703], [0.888, 4.463, 20.26], [0.828, 5.919, 18.684], [7.803, 1.976, 20.18], [7.837, 4.795, 22.381], [0.835, 6.229, 23.909], [7.883, 7.217, 20.076], [4.336, 0.986, 23.908], [6.082, 3.385, 21.894], [6.083, 8.632, 21.908], [9.617, 7.073, 18.248], [6.128, 4.557, 18.33], [0.836, 0.985, 23.91], [0.838, 3.424, 23.849], [1.04, 3.591, 15.714], [2.585, 7.376, 23.487], [4.35, 4.515, 20.225], [7.841, 6.229, 23.912], [9.585, 0.652, 22.1], [6.087, 0.657, 22.098], [0.846, 9.795, 20.225], [9.8, 4.551, 18.314], [9.694, 10.05, 18.429], [4.346, 6.807, 16.694], [9.586, 5.907, 22.094], [9.583, 8.628, 21.906], [4.335, 6.23, 23.907], [6.08, 3.147, 19.814], [7.834, 10.042, 22.393], [6.086, 2.133, 23.478], [2.625, 4.857, 18.334], [2.646, 3.285, 19.71], [7.909, 4.519, 20.17], [2.448, 10.152, 18.373], [2.586, 2.134, 23.477], [6.039, 9.668, 18.272], [2.584, 5.909, 22.093], [4.431, 8.212, 14.578], [4.305, 9.772, 20.189], [7.795, 0.645, 18.578], [7.836, 0.984, 23.913], [9.587, 7.375, 23.487], [0.835, 8.67, 23.863], [6.087, 7.378, 23.489], [0.876, 7.256, 20.165], [7.83, 8.669, 23.865], [4.866, 0.338, 16.292], [4.289, 4.343, 13.888], [3.081, 2.266, 17.799], [2.496, 5.524, 11.819], [0.712, 1.19, 16.897], [5.951, 8.363, 16.289], [1.993, 7.444, 17.84], [2.108, 9.324, 15.254], [2.025, 2.25, 16.362], [7.811, 9.732, 20.199], [2.415, 6.187, 14.451], [0.782, 0.428, 18.57], [8.249, 6.271, 9.747], [7.531, 0.742, 16.522], [9.39, 3.031, 16.168], [5.59, 1.744, 11.084], [2.208, 3.862, 13.62], [4.176, 6.492, 13.117], [6.039, 1.766, 18.329], [5.877, 2.864, 15.652], [6.381, 7.075, 18.129], [3.647, 10.422, 14.342]]}, "structure_after_r2SCAN": {"cell_angstrom": [10.5, 10.5, 29.0], "elements": "O Si O O O O Si O O O Si O O O Si O O Si O Si O Si O O O Si O Si Si O Si Si O O O O Si O O O O O Si O O O O O Si Si Si Si O O O O O O O O Si O O Si Si Si O O Si O Si O O Hf O Hf Hf Hf Hf O Hf O Hf Hf O O Hf O Hf O Hf O Hf O O Hf O O O Hf O Hf O O O O O O O O O O Hf O O O O O O O O O O O Hf Hf Hf O Hf O O Hf O O O O Hf O Hf O Hf O O O O O O O Y O O Ge O O Ge O O Y Y Y Y O O O Y", "tags": "010100001001101001000101011101000010001111011110110101011011111010010011112211221221121212112222111112212221122121222111122212211112121112222121111111111111111111111", "positions_angstrom": [[2.121, 7.28, 5.087], [5.86, 9.349, 9.555], [10.264, 1.556, 7.822], [9.462, 5.675, 13.978], [2.691, 8.242, 7.576], [8.355, 8.876, 6.641], [4.831, 10.38, 5.971], [0.05, 10.174, 5.861], [8.919, 2.415, 14.126], [6.27, 8.581, 8.209], [0.687, 0.964, 6.598], [2.843, 8.106, 11.872], [1.181, 2.337, 9.858], [10.127, 7.461, 5.458], [1.815, 6.887, 11.312], [0.096, 8.623, 7.874], [5.405, 4.219, 6.237], [5.711, 4.8, 9.878], [1.073, 3.748, 7.427], [0.381, 2.865, 8.581], [3.674, 9.359, 5.392], [8.668, 4.696, 9.979], [3.021, 3.514, 5.564], [8.192, 7.038, 12.174], [0.8, 4.905, 5.103], [9.496, 6.098, 12.414], [3.281, 2.06, 14.788], [6.54, 1.337, 15.67], [0.868, 6.426, 5.671], [7.192, 4.019, 9.825], [1.425, 3.586, 5.851], [3.498, 0.993, 8.193], [4.831, 1.484, 5.496], [4.603, 10.494, 7.563], [7.806, 1.314, 11.732], [6.742, 6.724, 6.48], [9.913, 8.779, 6.412], [4.023, 2.496, 7.795], [3.502, 1.198, 9.794], [6.688, 0.848, 14.1], [1.928, 10.364, 11.007], [6.819, 5.356, 14.381], [6.857, 8.356, 6.723], [4.769, 3.713, 10.496], [6.61, 3.113, 12.964], [9.702, 3.887, 9.077], [7.969, 7.499, 15.336], [1.055, 6.288, 7.289], [6.023, 3.942, 14.228], [8.216, 5.965, 15.021], [1.317, 7.613, 8.179], [7.33, 7.051, 10.8], [0.813, 2.128, 5.448], [4.332, 10.42, 12.114], [2.126, 0.716, 7.341], [4.273, 9.02, 9.931], [2.494, 2.298, 12.114], [6.137, 9.443, 5.727], [9.312, 4.764, 11.486], [1.52, 7.218, 9.742], [3.355, 9.536, 11.171], [0.369, 6.866, 12.058], [5.973, 6.08, 10.974], [5.452, 5.758, 6.85], [7.744, 1.855, 13.199], [3.242, 7.932, 6.059], [4.287, 6.706, 6.243], [6.188, 0.383, 9.594], [4.372, 2.923, 6.252], [5.309, 5.519, 8.457], [2.19, 1.491, 10.791], [6.782, 8.531, 10.652], [4.643, 2.061, 19.899], [8.379, 5.841, 18.382], [3.013, 3.439, 21.759], [4.763, 4.853, 22.245], [4.935, 5.869, 18.289], [9.989, 3.209, 19.644], [4.763, 10.1, 22.259], [6.517, 5.965, 21.965], [6.567, 8.424, 19.672], [10.012, 3.435, 21.763], [1.263, 4.851, 22.245], [2.942, 8.582, 19.6], [8.569, 5.08, 16.328], [3.013, 0.713, 21.963], [9.988, 8.501, 19.668], [4.762, 8.726, 23.73], [3.016, 7.672, 15.726], [8.259, 3.478, 23.718], [4.785, 0.68, 18.412], [9.485, 2.209, 17.971], [10.014, 2.184, 23.347], [3.012, 8.687, 21.775], [4.759, 3.481, 23.716], [1.264, 10.099, 22.259], [1.299, 2.018, 19.426], [4.679, 7.363, 19.597], [1.309, 4.528, 20.132], [1.236, 5.991, 18.582], [8.223, 2.034, 20.046], [8.265, 4.851, 22.249], [1.262, 6.285, 23.776], [8.3, 7.285, 19.95], [4.764, 1.042, 23.776], [6.51, 3.441, 21.761], [6.51, 8.688, 21.776], [10.036, 7.145, 18.128], [6.537, 4.633, 18.221], [1.264, 1.041, 23.777], [1.266, 3.48, 23.716], [1.37, 3.64, 15.603], [3.013, 7.432, 23.354], [4.764, 4.588, 20.093], [8.268, 6.285, 23.779], [10.013, 0.708, 21.968], [6.515, 0.713, 21.965], [1.259, 9.861, 20.094], [10.215, 4.624, 18.189], [10.11, 10.113, 18.296], [4.71, 6.922, 16.606], [10.014, 5.963, 21.961], [10.011, 8.684, 21.774], [4.763, 6.286, 23.774], [6.495, 3.216, 19.685], [8.262, 10.098, 22.261], [6.513, 2.189, 23.346], [3.038, 4.948, 18.207], [3.063, 3.359, 19.576], [8.334, 4.583, 20.041], [2.876, 10.23, 18.266], [3.014, 2.19, 23.345], [6.462, 9.746, 18.131], [3.012, 5.965, 21.96], [4.745, 8.283, 14.467], [4.744, 9.838, 20.059], [8.208, 0.72, 18.439], [8.263, 1.04, 23.78], [10.015, 7.431, 23.354], [1.263, 8.726, 23.73], [6.515, 7.434, 23.356], [1.29, 7.32, 20.063], [8.258, 8.725, 23.732], [5.26, 0.412, 16.183], [4.563, 4.464, 13.797], [3.474, 2.358, 17.679], [2.666, 5.604, 11.778], [1.121, 1.236, 16.776], [6.302, 8.437, 16.165], [2.395, 7.543, 17.766], [2.472, 9.443, 15.23], [2.401, 2.327, 16.256], [8.229, 9.802, 20.06], [2.692, 6.288, 14.402], [1.201, 0.488, 18.442], [8.285, 6.299, 9.682], [7.918, 0.902, 16.369], [9.723, 3.061, 16.023], [5.752, 1.803, 11.027], [2.477, 3.945, 13.541], [4.395, 6.598, 13.007], [6.451, 1.844, 18.21], [6.177, 2.958, 15.537], [6.775, 7.143, 18.014], [3.976, 10.507, 14.273]]}, "run_times": ["melt and quench of 2 cells with the learned potential PET-MAD, 64 runs (165 atoms): 2,286 to 6,324 s each on 4 vCPUs (AMD EPYC, Intel Xeon).", "r²SCAN relaxation, 128 runs (165 atoms): 93 to 1,275 s each on 16 vCPUs (AMD EPYC, Intel Xeon).", "HSE06 single point, 4 runs (165 atoms): 415 to 929 s each on 16 vCPUs (AMD EPYC, Intel Xeon)."]}